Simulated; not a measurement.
{"formula": "BaCuVS3", "space_group": "Cmcm", "property": "Bader charges", "method": {"name": "r²SCAN, with Bader's analysis of the density", "program": "our DFT code", "known_error": "In our tests on over 100 crystals, our DFT code's and VASP's mean charges of an element differed by 0.01 e in the median, and by about 0.3 e at most, in perchlorates, where our DFT code's match a calculation with all the electrons."}, "notes": ["Sites are numbered by element in the order of the structure's list, and are given only where an element's atoms differ by 0.05 e or more.", "A Bader charge is not an oxidation state: in a salt it's usually smaller, and in an alloy it also counts how the atoms share the space.", "Our own script averages the atoms' charges, and gives any maximum of the density on a bond between two like atoms of a non-metal or metalloid to those atoms.", "Electrons between the atoms, as in an electride, count as an atom's unless the density has a maximum there.", "The remaining notes are on the crystal's structure and ground state.", "r²SCAN can give a metal moments that are too large, or that the real one lacks, and can choose the wrong order."], "caution": "The crystal's structure or ground state is in some doubt; see the notes after the results.", "values": {"mean_charges_e": {"Ba": 1.47, "Cu": 0.5, "V": 1.52, "S": -1.16}, "charges_of_unlike_sites_e": {"S1": -1.13, "S2": -1.18}, "mean_basin_volumes_Å3": {"Ba": 24.8, "Cu": 11.7, "V": 10.5, "S": 24.7}}, "structure": {"cell": {"a": 3.835, "b": 13.366, "c": 9.451}, "sites": [["Ba", "4c", 0, 0.2509, 0.25], ["Cu", "4c", 0, 0.5301, 0.25], ["V", "4a", 0, 0, 0], ["S", "4c", 0, 0.9372, 0.25], ["S", "8f", 0, 0.3784, 0.5479]], "relaxed_in": "r²SCAN", "starting_structure": "a calculated one from the Alexandria database"}, "ground_state": {"method": "r²SCAN", "program": "our DFT code", "energy_above_hull_meV_per_atom": 21, "magnetic_order": "ferromagnetic", "kind_of_order_is_decided_in_this_method": false}, "notes_on_the_results": {"notes": ["The remaining notes are on the crystal's structure and ground state.", "The magnetic order is undecided, since the lowest states are too close to rank with confidence.", "The ground state's bands, in r²SCAN, touch or overlap only slightly, and that functional can close a real gap."]}, "run_times": {"this_property": ["Our DFT code, r²SCAN single point with Bader charges (12 atoms, 432 k-points, spin-polarised): 43 s on 16 vCPUs (AMD EPYC)."]}}